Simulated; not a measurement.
{"formula": "Li8N2Se", "space_group": "I4_1md", "property": "refractive index and optical absorption", "method": {"name": "r²SCAN by independent particles, moved to HSE06's gap, without excitons, local fields, phonons or spin–orbit coupling", "program": "dft", "known_error": "In our tests on 54 crystals with direct gaps over 1.2 eV, it missed the refractive index measured below the gap by 3% on average, while Abbe numbers were about a quarter too high, and absorption near the edge was often only half the measured."}, "notes": ["The onsets share the error of HSE06's gap. In our tests on 150 semiconductors to which it gave 1 to 4 eV, HSE06 missed the measured gap by 0.3 eV on average, and was up to about 1 eV too narrow in ionic ones.", "The remaining notes are on the crystal's structure and ground state.", "The gap in r²SCAN is typically 20 to 30% too narrow, by our tests."], "values": {"refractive_index_at_long_wavelengths": 2.18, "electronic_permittivity": 4.74, "refractive_index_at_589_nm": 2.3, "birefringence_at_long_wavelengths": 0.008, "birefringence_at_589_nm": 0.009, "abbe_number": 13, "onset_of_direct_absorption_at_1_per_μm_eV": 3.1, "onset_above_band_gap_eV": 0.1, "onset_of_direct_absorption_at_10_per_μm_eV": 4.01, "direct_absorption_at_589_nm_per_μm": 0, "efficiency_of_an_ideal_solar_cell_0.5_μm_thick_by_direct_absorption_percent": 3.5}, "structure": {"cell": {"a": 7.02, "c": 9.897}, "sites": [["Li", "4a", 0, 0, 0], ["Li", "4a", 0, 0, 0.4229], ["Li", "8b", 0, 0.1533, 0.1935], ["Li", "16c", 0.1881, 0.2353, 0.5584], ["N", "8b", 0, 0.2685, 0.3841], ["Se", "4a", 0, 0, 0.7349]], "relaxed_in": "r²SCAN", "starting_structure": "a calculated one from the Materials Project"}, "ground_state": {"method": "r²SCAN", "program": "dft", "energy_above_hull_meV_per_atom": 0, "magnetic_order": "none"}, "notes_on_the_results": {"notes": ["Every transition is moved up by 0.45 eV, which makes the least direct gap 3.00 eV, as in HSE06. That is also its band gap.", "The transition across r²SCAN's least direct gap, at Γ, is weak: its Kane energy 2|p|²/m is 0.86 eV, as a mean over polarisations (0.00 across c and 2.6 along c). The first transition at that point whose mean Kane energy is 1 eV or more lies 0.07 eV higher.", "Some polarisation reaches 1 per μm at 3.04 eV, and at 3.13 eV all of them do, a spread of 0.09 eV. By axis, it is first reached at 3.13 eV across c and 3.04 eV along c.", "Up to 10 eV, the mean ε₂, smoothed, has peaks of 8.2 at 4.8 eV and 5.5 at 7.4 eV.", "Sunlight (AM1.5G) offers 1.8 mA/cm² above the band gap of 3.00 eV, of which a film 500 nm thick on a mirror, with no reflection at its front, absorbs 1.4. With only the radiative loss of a perfect absorber with that gap, a film's efficiency would be 3.5%."]}, "run_times": {"this_property": ["HSE06 single point with band energies (22 atoms, 75 k-points, bands at 7 k-points): 49 s on 16 vCPUs (AMD EPYC).", "r²SCAN single point with independent-particle optics, 2 runs (22 atoms, 75 k-points): 15 s (1 k-point for the optics, 33 empty bands) and 1.9 min (58 empty bands) on 4 vCPUs (AMD EPYC).", "Together these used 22 vCPU-minutes."]}}